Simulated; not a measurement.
{"formula": "CaMgIr4", "space_group": "F-43m", "property": "Bader charges", "method": {"name": "r²SCAN, with Bader's analysis of the density", "program": "our DFT code", "known_error": "In our tests on over 100 crystals, our DFT code's and VASP's mean charges of an element differed by 0.01 e in the median, and by about 0.3 e at most, in perchlorates, where our DFT code's match a calculation with all the electrons."}, "notes": ["A Bader charge is not an oxidation state: in a salt it's usually smaller, and in an alloy it also counts how the atoms share the space.", "Our own script averages the atoms' charges, and gives any maximum of the density on a bond between two like atoms of a non-metal or metalloid to those atoms.", "Electrons between the atoms, as in an electride, count as an atom's unless the density has a maximum there.", "The values leave out spin–orbit coupling."], "caution": "The crystal's structure or ground state is in some doubt; see the notes after the results.", "values": {"mean_charges_e": {"Ca": 1.37, "Mg": 1.65, "Ir": -0.76}, "mean_basin_volumes_Å3": {"Ca": 11.7, "Mg": 6.1, "Ir": 21.2}}, "structure": {"cell": {"a": 7.427}, "sites": [["Ca", "4a", 0, 0, 0], ["Mg", "4c", 0.25, 0.25, 0.25], ["Ir", "16e", 0.6248, 0.6248, 0.6248]], "relaxed_in": "r²SCAN", "starting_structure": "a calculated one from the Alexandria database"}, "ground_state": {"method": "r²SCAN", "program": "our DFT code", "energy_above_hull_meV_per_atom": 71, "magnetic_order": "ferromagnetic"}, "notes_on_the_results": {"notes": ["The remaining notes are on the crystal's structure and ground state.", "DFT often gives a metal weak moments that the real one lacks, so this one's may not be real.", "Spin–orbit coupling takes the ground state's density of states at the Fermi level from 0.55 to 0.88 per eV per atom. So large a change may come from a sharp peak, and is then unreliable.", "Spin–orbit coupling takes the ground state's largest spin moment from 0.23 to 0.13 μB."]}, "run_times": {"this_property": ["Our DFT code, r²SCAN single point with Bader charges (6 atoms, 1,024 k-points, spin-polarised): 40 s on 4 vCPUs (Intel Xeon)."]}}